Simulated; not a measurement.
{"formula": "SrMgBiF", "space_group": "P4/nmm", "property": "phonon spectrum", "method": {"name": "harmonic phonons by finite displacements in r²SCAN+rVV10", "program": "The DFT code for the forces and phonopy 4.13 for the interpolation, with our own scripts for the force constants and sums", "known_error": "In our tests of r²SCAN on insulators without moments, the highest optical frequency at Γ, without any longitudinal shift, was typically 1.3% from the measured one (91 crystals) and the entropy at 298 K 1.2% (62), with nine in ten within about 6 and 4%, but one soft polar mode was 30% too low."}, "notes": ["The force constants are from frozen waves at 8 distinct wavevectors, on a superlattice that is at least 12 Å across.", "The LO–TO splitting is from Born charges and ε∞ found by perturbation theory with r²SCAN.", "The optical frequencies at Γ are without the shift of the longitudinal modes.", "The sums over the modes are given whether or not the crystal survives to each temperature, and leave out anharmonicity and thermal expansion.", "An instability between the calculated wavevectors could be missed, as could a weak one to a uniform strain.", "The Debye temperature is that of a Debye spectrum with the same mean frequency, and can lie far from the usual one, which rests on the sound waves.", "The dispersion's lines are in the reciprocal axes of the conventional cell, and run from Γ up to the wave that doubles the primitive cell. A point with * is interpolated, which is least sure for the lowest branches, and can make a real mode imaginary. At ζ = 0 the longitudinal modes have their shift for that direction.", "The vibrations are calculated without spin–orbit coupling, which can shift them with such heavy atoms.", "The remaining notes are on the crystal's structure and ground state.", "Without spin–orbit coupling, the gap in r²SCAN+rVV10 of a compound of Pb, Bi or Po can be far wider than the real one, as it is in PbTe and Bi₂Te₃.", "With spin–orbit coupling a gap in r²SCAN+rVV10 is usually too narrow, so it needn't be nearer the real one than the gap without."], "structure": {"origin_choice": 2, "cell": {"a": 4.508, "c": 9.441}, "sites": [["Sr", "2c", 0.25, 0.25, 0.3763], ["Mg", "2a", 0.75, 0.25, 0], ["Bi", "2c", 0.25, 0.25, 0.8041], ["F", "2b", 0.75, 0.25, 0.5]], "relaxed_in": "r²SCAN+rVV10", "starting_structure": "a calculated one from the Alexandria database"}, "values": {"has_imaginary_modes": false, "highest_frequency_cm-1": 319, "optical_frequencies_at_gamma_cm-1": [66, 66, 69, 69, 76, 96, 115, 115, 131, 189, 189, 200, 204, 204, 211, 224, 234, 234, 266, 266, 286], "highest_longitudinal_frequency_at_gamma_cm-1": 319, "frequencies_at_zone_boundary_cm-1": {"Z": [35, 35, 42, 42, 46, 66, 80, 80, 106, 114, 114, 133, 189, 189, 200, 205, 205, 209, 234, 234, 266, 266, 282, 319], "X": [50, 50, 58, 58, 78, 78, 91, 91, 93, 93, 144, 144, 209, 209, 216, 216, 218, 218, 232, 232, 239, 239, 266, 266], "M": [54, 54, 80, 80, 88, 88, 93, 93, 95, 95, 160, 160, 169, 169, 191, 191, 205, 205, 211, 211, 257, 257, 311, 311], "R": [54, 54, 59, 59, 69, 69, 93, 93, 94, 94, 146, 146, 209, 209, 215, 215, 218, 218, 232, 232, 237, 237, 271, 271], "A": [56, 56, 80, 80, 81, 81, 91, 91, 103, 103, 157, 157, 169, 169, 191, 191, 209, 209, 210, 210, 260, 260, 306, 306]}, "dispersion_cm-1": {"(ζ, 0, 0)": {"ζ = 0": [0, 0, 0, 66, 69, 69, 72, 76, 96, 115, 115, 131, 189, 194, 200, 204, 211, 224, 234, 234, 248, 266, 266, 286], "ζ = 1/8*": [18, 21, 33, 68, 68, 69, 70, 79, 99, 114, 121, 130, 192, 197, 202, 205, 210, 220, 233, 236, 250, 260, 264, 284], "ζ = 1/4*": [35, 40, 56, 65, 68, 68, 74, 86, 100, 109, 131, 133, 200, 201, 208, 208, 214, 217, 229, 237, 243, 253, 258, 280], "ζ = 3/8*": [49, 50, 55, 65, 67, 78, 83, 90, 94, 102, 139, 142, 206, 209, 211, 213, 216, 223, 226, 231, 239, 247, 257, 275], "ζ = 1/2": [50, 50, 58, 58, 78, 78, 91, 91, 93, 93, 144, 144, 209, 209, 216, 216, 218, 218, 232, 232, 239, 239, 266, 266]}, "(ζ, ζ, 0)": {"ζ = 0": [0, 0, 0, 66, 69, 69, 72, 76, 96, 115, 115, 131, 189, 194, 200, 204, 211, 224, 234, 234, 248, 266, 266, 286], "ζ = 1/8*": [28, 28, 44, 66, 70, 70, 73, 80, 100, 116, 123, 130, 185, 201, 202, 209, 210, 218, 229, 239, 254, 255, 258, 285], "ζ = 1/4": [47, 48, 65, 66, 79, 80, 81, 82, 96, 113, 139, 139, 178, 198, 203, 209, 214, 215, 223, 229, 235, 250, 274, 293], "ζ = 3/8*": [52, 54, 73, 78, 81, 86, 90, 90, 95, 106, 153, 154, 172, 187, 193, 199, 205, 210, 210, 213, 251, 258, 300, 304], "ζ = 1/2": [54, 54, 80, 80, 88, 88, 93, 93, 95, 95, 160, 160, 169, 169, 191, 191, 205, 205, 211, 211, 257, 257, 311, 311]}, "(0, 0, ζ)": {"ζ = 0": [0, 0, 0, 66, 66, 69, 69, 94, 96, 115, 115, 131, 189, 189, 200, 204, 204, 211, 234, 234, 266, 266, 282, 319], "ζ = 1/8*": [10, 10, 14, 61, 61, 72, 72, 89, 100, 115, 115, 132, 189, 189, 200, 205, 205, 210, 234, 234, 266, 266, 282, 319], "ζ = 1/4*": [20, 20, 28, 55, 55, 76, 76, 81, 103, 115, 115, 132, 189, 189, 200, 205, 205, 210, 234, 234, 266, 266, 282, 319], "ζ = 3/8*": [29, 29, 40, 48, 48, 72, 79, 79, 105, 114, 114, 133, 189, 189, 200, 205, 205, 209, 234, 234, 266, 266, 282, 319], "ζ = 1/2": [35, 35, 42, 42, 46, 66, 80, 80, 106, 114, 114, 133, 189, 189, 200, 205, 205, 209, 234, 234, 266, 266, 282, 319]}}, "density_of_states": {"bin_width_cm-1": 20, "percent_of_modes": [0, 2, 9, 13, 13, 4, 3, 5, 1, 5, 19, 7, 8, 3, 4, 1]}, "mean_frequency_cm-1": 157, "mean_frequency_by_element_cm-1": {"Sr": 110, "Mg": 224, "Bi": 77, "F": 216}, "debye_temperature_of_the_mean_frequency_K": 301, "widest_gap_cm-1": 9, "branch_groups": [{"branches": 12, "range_cm-1": [0, 160], "kinetic_energy_percent": {"Bi": 48, "Sr": 47}}, {"branches": 12, "range_cm-1": [169, 319], "kinetic_energy_percent": {"Mg": 48, "F": 47}}], "zero_point_energy_meV_per_atom": 29.1, "vibrational_free_energy_meV_per_atom": {"50 K": 28, "100 K": 23, "200 K": 1, "298 K": -31, "600 K": -175, "1000 K": -425}, "vibrational_entropy_J_per_K_mol_atoms": {"50 K": 5.2, "100 K": 13.8, "200 K": 27.4, "298 K": 36.5, "600 K": 53.4, "1000 K": 66.1}, "isochoric_heat_capacity_J_per_K_mol_atoms": {"50 K": 8.6, "100 K": 16.4, "200 K": 22.0, "298 K": 23.5, "600 K": 24.6, "1000 K": 24.8}, "isochoric_specific_heat_at_298_K_J_per_g_K": 0.277, "mean_on_site_force_constant_N_per_m": {"Sr": 71, "Mg": 76, "Bi": 91, "F": 54}, "rms_displacement_along_one_axis_at_298_K_Å": {"Sr": 0.109, "Mg": 0.112, "Bi": 0.101, "F": 0.115}, "rms_displacement_along_one_axis_at_0_K_Å": {"Sr": 0.045, "Mg": 0.06, "Bi": 0.035, "F": 0.067}, "rms_displacement_by_axis_at_298_K_Å": {"Sr": {"c": 0.12, "perpendicular to c": 0.104}, "Mg": {"c": 0.128, "perpendicular to c": 0.103}, "Bi": {"c": 0.102, "perpendicular to c": 0.101}, "F": {"c": 0.116, "perpendicular to c": 0.115}}}, "ground_state": {"method": "r²SCAN+rVV10", "program": "dft", "energy_above_hull_meV_per_atom": 14, "magnetic_order": "none"}, "notes_on_the_results": {"notes": ["The zone's boundary is listed only where a wave doubles the cell. The softest mode there has 88% of its kinetic energy on Bi and 11% on Mg, and moves the atoms mostly perpendicular to c."]}, "run_times": {"this_property": ["r²SCAN+rVV10 single point, 9 runs (8 atoms, 128 k-points): 11 to 24 s each on 4 vCPUs (AMD EPYC), summing to 3.2 min.", "r²SCAN+rVV10 single point, 24 runs: from 11 s (16 atoms, 64 k-points) to 37 s (32 atoms, 32 k-points) on 16 vCPUs, summing to 7.9 min.", "r²SCAN DFPT permittivity and Born charges with their ground state (8 atoms, 128 k-points, 432-point k-mesh for the density and further k-points of its own for the field's response): 40 s on 16 vCPUs (AMD EPYC).", "phonopy, phonon spectrum and thermal properties from given force constants (8 atoms): 1 s on 4 vCPUs (AMD EPYC).", "phonopy, phonon density of states from given force constants (8 atoms): 2 s on 4 vCPUs (AMD EPYC).", "phonopy, phonon dispersion from given force constants (8 atoms): 1 s on 4 vCPUs (AMD EPYC).", "Together these used 2.5 vCPU-hours."]}}